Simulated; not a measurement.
{"material": "amorphous SiO₂/largely crystalline HfO₂ with an oxide layer of 75% Ba and 25% Rb", "family": "dipole layers between amorphous silica and largely crystalline hafnia", "design": {"dopant": "Ba", "codopant": "Rb", "share": 25}, "added_cations_1e14_per_cm2": {"Ba": 5.44, "Rb": 1.81}, "method": "Learned potentials made this structure. NEP89 quenched the two films, and PET-MAD relaxed them, and then, with every mass set to 25 u, melted the middle of the stack at 5000 K, held it at 3200 K for 4.5 ps, cooled it to 1400 K in 9 ps and then to 100 K, and relaxed it. r²SCAN at 500 eV (PAW, Γ point, dipole correction) then relaxed it for up to 12 steps, towards 0.12 eV/Å. Atoms tagged 0 stayed where the potentials put them, and those tagged 2 moved as one body. The undoped stacks' and crystalline oxides' values were calculated beforehand in the DFT code, with the same PAW files. A threshold shift is the vacuum step of a blank, which is the same stack with a layer of HfO₂, less this stack's.", "check_against_measurements": "This method missed its check: for six elements, differences between mean shifts were 0.32 V off, where 0.25 was allowed and predicting no change gives 0.44. That supports a large change's direction, and not its size. The other quantities are unchecked. No measured shift was compared for Ba. No measured shift was compared for Rb.", "limits": "There is no silicon channel, gate metal or fixed charge, and the layer was put at the interface by hand. The potentials have no explicit long-range electrostatics. PET-MAD's energies favour large dipoles more than r²SCAN's do, so it probably exaggerates differences between layers. The slab's free faces can set its gap. The melt's height is fixed by an assumed volume for each oxide, which the added thickness mostly repeats.", "note": "This is one small glass. Its step scatters from glass to glass by 0.6 to 1.2 V, depending on the layer, so only the mean of many is a prediction. A state's shares are as the DFT code divides it among the atoms, and another division would give other shares.", "zero_of_the_shifts": "The blank only adds HfO₂ to HfO₂, which should shift nothing, yet its vacuum step lies 0.26 ± 0.05 V from that of the stack with no layer, for an unknown cause. So the zero of these shifts is unsure by about that much, and those from the blank were mostly more negative than the measured ones.", "threshold_shift_of_all_cells_V": {"mean": -1.419, "standard_error": 0.091, "cells": 123, "mean_from_the_stack_with_no_layer": -1.155}, "r2SCAN": {"vacuum_step_hafnia_less_silica_eV": -1.387, "slab_gap_eV": 3.171, "highest_filled_state_shares": {"O": 0.85, "Si": 0.0, "Hf": 0.0, "Ba": 0.14, "Rb": 0.0}, "lowest_empty_state_shares": {"O": 0.4, "Si": 0.0, "Hf": 0.6, "Ba": 0.0, "Rb": 0.0}, "threshold_shift_V": -0.163, "largest_force_left_eV_per_angstrom": 0.088, "dopants": {"Ba": {"effective_coordination_number": 4.94, "oxygen_bond_angstrom": 2.677, "share_of_its_oxygens_on_Si": 0.5, "share_of_its_oxygens_on_Hf": 0.46}, "Rb": {"effective_coordination_number": 5.91, "oxygen_bond_angstrom": 2.985, "share_of_its_oxygens_on_Si": 0.42, "share_of_its_oxygens_on_Hf": 0.58}}, "Si_O_Si_bridges": 46, "oxygens_on_one_Si": 5, "O_O_bonds": 0}, "structure_from_the_learned_potentials": {"cell_angstrom": [10.5, 10.5, 30.0], "elements": "O O Si O O O O O O O Si O O O Si Si O O Si Si O O Si Si O O Si O Si Si O Si Si Si Si Si O Si Si O Si O Si O O O O O Si O O O O O O Si O O O O O O O Si O O Si O O O O O Hf O O Hf O O O O O Hf Hf Hf O Hf O O O O Hf O O O Hf O O Hf Hf O O O O O O O Hf O O O Hf Hf Hf O O O O O O O O Hf O O O Hf Hf Hf O Hf O Hf O O Hf O O O O Hf Hf Hf O O O Ba O O Ba Rb Ba Ba O Ba Ba O O O Rb", "tags": "010111010010110100001001011111000111000000000101000011110111110111111000211212212211112222212211112211211212211121122121221121121222211211221221111111111111111", "positions_angstrom": [[8.918, 8.432, 8.492], [4.288, 1.158, 14.7], [9.775, 1.052, 7.258], [8.117, 10.196, 10.266], [7.949, 5.914, 10.76], [5.783, 0.496, 11.149], [4.837, 8.443, 8.09], [9.489, 8.056, 11.072], [6.283, 1.078, 8.706], [0.777, 1.049, 6.671], [5.935, 7.967, 12.983], [5.702, 6.305, 5.662], [3.43, 0.412, 12.318], [5.017, 6.647, 10.094], [7.134, 6.383, 6.534], [3.053, 0.491, 13.949], [3.78, 4.45, 5.407], [2.109, 9.531, 5.546], [1.842, 8.138, 6.387], [5.511, 2.351, 8.06], [5.657, 8.268, 14.502], [2.535, 3.349, 7.36], [4.111, 5.93, 6.057], [7.868, 4.122, 10.552], [6.579, 3.515, 7.837], [2.512, 9.57, 14.437], [0.562, 0.968, 10.085], [2.35, 4.369, 9.772], [8.513, 6.986, 11.794], [9.384, 9.186, 9.879], [4.159, 5.885, 7.681], [8.142, 3.76, 7.56], [2.794, 3.078, 8.93], [1.724, 3.11, 13.739], [2.318, 4.556, 11.357], [10.092, 4.747, 12.539], [8.94, 2.442, 6.959], [2.239, 0.499, 6.244], [9.228, 8.556, 6.901], [8.087, 7.658, 6.132], [5.133, 6.892, 8.524], [8.111, 5.044, 6.534], [3.501, 2.99, 6.096], [4.367, 2.756, 9.129], [4.866, 2.257, 6.586], [0.429, 9.757, 10.092], [2.849, 6.98, 5.738], [6.155, 4.334, 11.009], [3.508, 9.333, 8.419], [3.264, 0.193, 7.525], [6.653, 6.576, 8.076], [2.259, 8.384, 7.956], [7.528, 8.035, 12.597], [0.935, 5.307, 11.766], [0.164, 3.783, 13.745], [4.42, 10.117, 11.33], [0.204, 7.961, 6.444], [0.179, 1.365, 11.552], [7.52, 2.37, 10.63], [5.7, 6.358, 12.692], [4.924, 8.73, 11.984], [1.705, 1.516, 14.063], [8.663, 4.085, 9.07], [7.034, 0.921, 10.15], [3.619, 9.778, 9.965], [8.986, 3.897, 11.765], [5.217, 5.629, 11.323], [1.865, 1.813, 9.47], [2.463, 4.002, 14.836], [9.102, 10.183, 6.649], [2.8, 1.732, 5.313], [9.939, 0.973, 8.878], [10.327, 7.908, 24.26], [5.105, 10.4, 21.071], [8.907, 6.601, 17.215], [6.827, 2.66, 24.262], [1.568, 5.17, 21.013], [1.58, 3.953, 24.634], [3.327, 1.185, 22.873], [4.982, 7.905, 20.695], [10.325, 9.159, 22.676], [3.327, 2.659, 24.26], [5.411, 1.016, 19.214], [10.453, 9.176, 20.544], [8.605, 9.904, 20.976], [8.564, 5.983, 19.083], [8.577, 1.514, 24.687], [3.327, 6.436, 22.875], [6.828, 6.435, 22.874], [8.576, 9.203, 24.634], [8.577, 5.323, 23.162], [8.596, 4.692, 20.858], [10.328, 6.437, 22.871], [1.576, 1.512, 24.685], [1.45, 1.166, 19.002], [3.309, 5.248, 18.971], [3.368, 0.165, 19.068], [0.016, 3.666, 20.512], [3.327, 7.909, 24.262], [5.077, 1.513, 24.686], [1.515, 10.447, 20.996], [1.245, 6.939, 17.274], [10.326, 1.186, 22.874], [1.801, 2.214, 17.452], [6.797, 4.867, 18.822], [5.078, 6.763, 24.686], [5.094, 6.543, 19.136], [6.826, 9.158, 22.678], [10.326, 3.91, 22.68], [6.447, 9.788, 18.822], [6.745, 9.009, 20.573], [10.223, 8.192, 17.281], [6.828, 7.908, 24.261], [1.633, 7.926, 20.756], [10.127, 2.118, 19.401], [5.073, 3.954, 24.635], [8.574, 3.955, 24.636], [3.307, 7.801, 18.898], [6.827, 1.186, 22.875], [5.512, 1.275, 17.329], [8.579, 6.762, 24.687], [5.077, 0.072, 23.162], [7.212, 7.225, 19.798], [1.876, 2.652, 20.41], [3.327, 3.909, 22.676], [3.331, 4.013, 20.586], [6.667, 3.731, 20.479], [1.576, 0.073, 23.159], [5.102, 5.111, 21.038], [5.077, 5.323, 23.162], [5.076, 9.203, 24.635], [8.576, 0.074, 23.161], [6.827, 3.908, 22.678], [0.299, 9.859, 18.577], [3.344, 9.142, 20.481], [1.575, 9.203, 24.632], [9.792, 9.1, 15.688], [7.118, 1.958, 19.893], [3.327, 9.157, 22.677], [10.327, 2.659, 24.262], [1.672, 6.562, 19.272], [1.576, 5.323, 23.162], [1.576, 6.763, 24.687], [4.745, 2.87, 19.831], [10.497, 4.971, 18.98], [0.018, 9.931, 13.284], [9.351, 6.157, 12.993], [6.216, 3.965, 15.045], [0.545, 4.176, 16.592], [8.39, 0.934, 17.493], [4.376, 3.315, 16.586], [7.034, 6.193, 15.449], [9.985, 7.508, 19.453], [4.514, 9.449, 16.551], [5.95, 2.548, 13.202], [5.4, 6.948, 17.31], [3.68, 5.303, 11.788], [2.367, 3.213, 12.249], [2.984, 6.813, 14.402]]}, "structure_after_r2SCAN": {"cell_angstrom": [10.5, 10.5, 30.0], "elements": "O O Si O O O O O O O Si O O O Si Si O O Si Si O O Si Si O O Si O Si Si O Si Si Si Si Si O Si Si O Si O Si O O O O O Si O O O O O O Si O O O O O O O Si O O Si O O O O O Hf O O Hf O O O O O Hf Hf Hf O Hf O O O O Hf O O O Hf O O Hf Hf O O O O O O O Hf O O O Hf Hf Hf O O O O O O O O Hf O O O Hf Hf Hf O Hf O Hf O O Hf O O O O Hf Hf Hf O O O Ba O O Ba Rb Ba Ba O Ba Ba O O O Rb", "tags": "010111010010110100001001011111000111000000000101000011110111110111111000211212212211112222212211112211211212211121122121221121121222211211221221111111111111111", "positions_angstrom": [[8.918, 8.432, 8.492], [4.327, 1.087, 14.742], [9.775, 1.052, 7.258], [8.125, 10.183, 10.264], [8.005, 5.899, 10.775], [5.792, 0.495, 11.144], [4.837, 8.443, 8.09], [9.535, 8.046, 11.061], [6.283, 1.078, 8.706], [0.777, 1.049, 6.671], [6.008, 7.924, 12.993], [5.702, 6.305, 5.662], [3.472, 0.352, 12.353], [5.002, 6.646, 10.094], [7.134, 6.383, 6.534], [3.102, 0.409, 13.99], [3.78, 4.45, 5.407], [2.109, 9.531, 5.546], [1.842, 8.138, 6.387], [5.511, 2.351, 8.06], [5.76, 8.187, 14.521], [2.535, 3.349, 7.36], [4.111, 5.93, 6.057], [7.912, 4.109, 10.56], [6.579, 3.515, 7.837], [2.579, 9.48, 14.46], [0.574, 0.953, 10.081], [2.368, 4.37, 9.778], [8.584, 6.964, 11.799], [9.4, 9.182, 9.873], [4.159, 5.885, 7.681], [8.142, 3.76, 7.56], [2.794, 3.078, 8.93], [1.782, 3.023, 13.723], [2.375, 4.508, 11.369], [10.162, 4.714, 12.546], [8.94, 2.442, 6.959], [2.239, 0.499, 6.244], [9.228, 8.556, 6.901], [8.087, 7.658, 6.132], [5.133, 6.892, 8.524], [8.111, 5.044, 6.534], [3.501, 2.99, 6.096], [4.367, 2.756, 9.129], [4.866, 2.257, 6.586], [0.454, 9.744, 10.047], [2.849, 6.98, 5.738], [6.206, 4.339, 10.948], [3.508, 9.333, 8.419], [3.264, 0.193, 7.525], [6.653, 6.576, 8.076], [2.259, 8.384, 7.956], [7.601, 8.0, 12.612], [1.017, 5.282, 11.805], [0.234, 3.731, 13.741], [4.457, 10.08, 11.34], [0.204, 7.961, 6.444], [0.198, 1.295, 11.564], [7.541, 2.356, 10.645], [5.755, 6.33, 12.666], [5.008, 8.713, 12.001], [1.74, 1.431, 14.06], [8.663, 4.085, 9.07], [7.046, 0.916, 10.149], [3.636, 9.751, 9.978], [9.063, 3.88, 11.747], [5.263, 5.615, 11.299], [1.866, 1.815, 9.471], [2.567, 3.882, 14.814], [9.102, 10.183, 6.649], [2.8, 1.732, 5.313], [9.939, 0.973, 8.878], [10.619, 7.706, 24.271], [5.383, 10.228, 21.075], [9.177, 6.38, 17.212], [7.118, 2.458, 24.273], [1.862, 4.997, 21.023], [1.871, 3.751, 24.645], [3.618, 0.982, 22.883], [5.263, 7.736, 20.707], [10.617, 8.957, 22.687], [3.619, 2.456, 24.271], [5.671, 0.853, 19.213], [10.728, 8.999, 20.548], [8.885, 9.726, 20.994], [8.834, 5.807, 19.093], [8.869, 1.312, 24.697], [3.618, 6.233, 22.885], [7.12, 6.232, 22.885], [8.867, 9.001, 24.645], [8.869, 5.12, 23.172], [8.881, 4.514, 20.868], [10.62, 6.235, 22.881], [1.868, 1.31, 24.695], [1.71, 1.0, 19.008], [3.592, 5.079, 18.973], [3.632, -0.001, 19.078], [0.305, 3.494, 20.526], [3.619, 7.706, 24.272], [5.368, 1.31, 24.697], [1.794, 10.263, 21.006], [1.502, 6.786, 17.275], [10.618, 0.984, 22.884], [2.033, 2.059, 17.464], [7.088, 4.684, 18.827], [5.369, 6.56, 24.697], [5.378, 6.384, 19.144], [7.118, 8.956, 22.688], [10.618, 3.707, 22.691], [6.72, 9.628, 18.826], [7.025, 8.844, 20.574], [10.46, 8.016, 17.292], [7.12, 7.705, 24.272], [1.903, 7.745, 20.755], [10.393, 1.944, 19.436], [5.364, 3.751, 24.646], [8.865, 3.752, 24.647], [3.583, 7.638, 18.909], [7.119, 0.983, 22.885], [5.747, 1.136, 17.332], [8.871, 6.56, 24.697], [5.368, -0.13, 23.172], [7.488, 7.07, 19.781], [2.165, 2.483, 20.4], [3.618, 3.706, 22.687], [3.616, 3.846, 20.593], [6.947, 3.554, 20.485], [1.867, -0.129, 23.17], [5.385, 4.934, 21.05], [5.368, 5.121, 23.173], [5.368, 9.0, 24.645], [8.867, -0.128, 23.172], [7.118, 3.705, 22.689], [0.557, 9.69, 18.584], [3.617, 8.968, 20.491], [1.867, 9.001, 24.643], [9.977, 8.918, 15.71], [7.384, 1.785, 19.902], [3.619, 8.955, 22.688], [10.619, 2.456, 24.273], [1.954, 6.388, 19.27], [1.868, 5.121, 23.173], [1.867, 6.56, 24.697], [5.022, 2.709, 19.82], [10.789, 4.799, 18.995], [0.153, 9.794, 13.254], [9.43, 6.134, 12.993], [6.282, 3.933, 14.982], [0.684, 4.016, 16.603], [8.637, 0.757, 17.518], [4.542, 3.18, 16.614], [7.24, 6.111, 15.433], [10.239, 7.337, 19.459], [4.679, 9.334, 16.583], [5.743, 2.609, 13.105], [5.682, 6.817, 17.331], [3.761, 5.206, 11.803], [2.407, 3.137, 12.223], [3.125, 6.701, 14.441]]}, "run_times": ["melt and quench of 2 cells with the learned potential PET-MAD, 64 runs (159 atoms): 1,761 to 6,635 s each on 4 vCPUs (AMD EPYC, Intel Xeon).", "r²SCAN relaxation, 123 runs (159 atoms): 126 to 4,817 s each on 16 vCPUs (AMD EPYC, Intel Xeon).", "HSE06 single point, 4 runs (159 atoms): 655 to 1,001 s each on 16 vCPUs (Intel Xeon)."]}